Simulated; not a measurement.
{"formula": "C6H3ClN2O5", "space_group": "P2_1", "property": "effective masses", "method": {"name": "r²SCAN+rVV10 without spin–orbit coupling or phonons, as the bare bands' conductivity masses, averaged over each edge's carriers at 300 K", "program": "The DFT code and BoltzTraP2 26.3.1", "known_error": "We have no test on crystals of molecules or on bands as narrow as its electrons', whose masses depend strongly on the functional, and whose real carriers often hop as small polarons."}, "notes": ["A carrier's mass is the harmonic mean over directions.", "The distance to the next band is the least at one k-point, among the states within 0.1 eV of the edge.", "Values are capped at 50 mₑ. A heavier mass is only rough, and the interpolation's noise can make it far too light.", "Coordinates of k are in the reciprocal axes of the conventional cell."], "caution": "The crystal's structure or ground state is in some doubt; see the notes after the results.", "values": {"electron_mass_mₑ": 4.5, "electron_masses_by_direction_mₑ": {"along a": 1.9, "along b": 8.6, "normal to the ab plane": 27}, "electron_density_of_states_mass_mₑ": 7.1, "effective_density_of_conduction_states_at_300_K_per_cm3": 4.7e+20, "conduction_bottom_at": "near k = (0, 0.36, 0)", "distance_to_the_next_conduction_band_eV": 0.0, "hole_mass_mₑ": 2.0, "hole_masses_by_direction_mₑ": {"along b": 0.84, "along [101]": 3.1, "at 18° from [10−1]": "over 50"}, "hole_density_of_states_mass_mₑ": 3.7, "effective_density_of_valence_states_at_300_K_per_cm3": 1.8e+20, "valence_top_at": "zone-boundary point k = (0.5, 0, −0.5)", "distance_to_the_next_valence_band_eV": 0.1}, "structure": {"cell": {"a": 7.207, "b": 5.906, "c": 9.645, "beta": 112.04}, "sites": [["C", "2a", 0.0624, 0, 0.2916], ["C", "2a", 0.0949, 0.158, 0.1922], ["C", "2a", 0.1811, 0.8088, 0.3425], ["C", "2a", 0.2486, 0.1008, 0.1413], ["C", "2a", 0.335, 0.768, 0.2938], ["C", "2a", 0.3659, 0.9096, 0.1897], ["H", "2a", 0.1237, 0.8324, 0.8161], ["H", "2a", 0.1525, 0.695, 0.42], ["H", "2a", 0.4796, 0.8712, 0.1452], ["O", "2a", 0.0144, 0.8408, 0.8554], ["O", "2a", 0.1215, 0.4, 0.5682], ["O", "2a", 0.2136, 0.6977, 0.7075], ["O", "2a", 0.2396, 0.4371, 0.0172], ["O", "2a", 0.3479, 0.1371, 0.9426], ["N", "2a", 0.0992, 0.5329, 0.6579], ["N", "2a", 0.2808, 0.2354, 0.0264], ["Cl", "2a", 0.4897, 0.5388, 0.3622]], "relaxed_in": "r²SCAN+rVV10", "starting_structure": "a measured one from the Crystallography Open Database"}, "ground_state": {"method": "r²SCAN+rVV10", "program": "dft", "energy_above_hull_meV_per_atom": 594, "magnetic_order": "none"}, "notes_on_the_results": {"notes": ["Holes, whose edge lies at the zone-boundary point k = (0.5, 0, −0.5): 0.84 mₑ along b, 3.09 along [101] and 95 at 18° from [10−1], with a harmonic mean of 1.97. Their density-of-states mass, with all bands and valleys, is 3.66 mₑ. At the edge's own wavevector, the next band lies 0.34 eV lower. Among the states within 0.1 eV of the edge, that vertical distance falls to about 0.10 eV.", "The remaining notes are on the crystal's structure and ground state.", "Its volume ends 8% smaller than in the measured structure from which it began. The calculation leaves out thermal and zero-point expansion.", "In our tests on crystals of molecules, so narrow a gap in r²SCAN+rVV10 was typically 25 to 40% narrower than HSE06's, which may itself be too narrow."]}, "run_times": {"this_property": ["r²SCAN+rVV10 single point with band energies, 6 runs (34 atoms, 24 k-points): from 7 s (bands at 1 k-point) to 46 s (bands at 320 k-points) on 16 vCPUs (AMD EPYC), summing to 3.0 min.", "BoltzTraP2, band interpolation and Boltzmann transport (34 atoms, 4 bands, 536 irreducible k-points): 6 s on 4 vCPUs (AMD EPYC).", "Together these used 48 vCPU-minutes."]}}